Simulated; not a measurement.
{"formula": "Ba2Au2Bi3", "space_group": "C2/m", "property": "plasma frequency and Fermi velocity", "method": {"name": "r²SCAN+rVV10", "program": "The DFT code and BoltzTraP2 26.3.1", "known_error": "In our tests on 28 metals, its plasma frequencies missed the measured ones by 13% in the median and were mostly too high, most of all in the magnets Fe and FeSn, at 1.7 and 2.6 times the measured."}, "notes": ["BoltzTraP2 interpolated the bands from 741 irreducible k-points. The sums over the Fermi surface are at 300 K, without spin–orbit coupling. The plasma frequency is Drude's, unscreened. All electrons are taken to have one mean free path λ, which isn't calculated. Correlations that make electrons heavier are left out."], "values": {"plasma_frequency_eV": 3.08, "rms_fermi_velocity_1e5_m_per_s": 5.98, "resistivity_times_mean_free_path_1e-16_ohm_m2": 33.1, "lowest_plasma_frequency_eV": 2.34, "highest_plasma_frequency_eV": 3.69, "resistivity_times_mean_free_path_along_best_axis_1e-16_ohm_m2": 24.3, "resistivity_times_mean_free_path_along_worst_axis_1e-16_ohm_m2": 51.3}, "structure": {"cell": {"a": 11.804, "b": 4.795, "c": 8.078, "beta": 110.84}, "sites": [["Ba", "4i", 0.3544, 0, 0.2036], ["Au", "4i", 0.3447, 0, 0.7596], ["Bi", "2a", 0, 0, 0], ["Bi", "4i", 0.1138, 0, 0.4477]], "relaxed_in": "r²SCAN+rVV10", "starting_structure": "a calculated one from the Alexandria database"}, "ground_state": {"method": "r²SCAN+rVV10", "program": "dft", "energy_above_hull_meV_per_atom": 127, "magnetic_order": "none"}, "notes_on_the_results": {"notes": ["The plasma frequency is 3.69 eV at 10° from the normal to the ab plane, 3.05 along b and 2.34 at 10° from a, with a root mean square of 3.08. On their own k-mesh, these sums have 0.31 states per eV and atom at the Fermi level.", "The resistivity times λ is 24.3 × 10⁻¹⁶ Ω m² at 8° from the normal to the ab plane, 33.5 along b and 51.3 at 8° from a, with a harmonic mean of 33.1."]}, "run_times": {"this_property": ["r²SCAN+rVV10 single point with band energies, 5 runs (7 atoms, 240 k-points): from 6 s (bands at 262 k-points) to 36 s (bands at 320 k-points) on 16 vCPUs, summing to 86 s.", "BoltzTraP2, band interpolation and Boltzmann transport, 3 runs (7 atoms, 4 bands): from 4 s (113 irreducible k-points) to 5 s (741 irreducible k-points) on 4 vCPUs (Intel Xeon), summing to 13 s.", "Together these used 24 vCPU-minutes."]}}